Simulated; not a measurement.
{"formula": "VFe5Rh6", "space_group": "P2/m", "property": "electric field gradients and quadrupole couplings", "method": {"name": "r²SCAN", "program": "dft", "known_error": "In our tests on 74 crystals, none a known magnet or with a U, 83 quadrupole couplings lay typically 10% from the measured ones, but small ones can be far off, and in four salts with nearly degenerate d orbitals Fe's Mössbauer splittings were mostly 1.6 to 3 times too large."}, "notes": ["The gradients are for atoms at rest. Vzz is the tensor's principal value of largest size. A coupling is the size of eQVzz/h, for the isotope's tabulated quadrupole moment Q (Stone, IAEA, INDC(NDS)-0833, 2021). A site's number counts its element's sites in the structure's order.", "The gradients are those of the magnetic state, whose order, uneven filling of the orbitals or slight distortion can give a site a gradient or an asymmetry that the structure's symmetry forbids. Where it makes a site's atoms differ, the largest is given. An NQR line leaves out the hyperfine field of that order, which would split it.", "The remaining notes are on the crystal's structure and ground state.", "r²SCAN puts the magnetic metals Cr, Fe and Co too low in energy beside many of their compounds, so one that has been made can seem unstable, most of all where that element is among its competing phases.", "r²SCAN can give a metal moments that are too large, or that the real one lacks, and can choose the wrong order."], "caution": "Some of these results are doubtful; see the notes after them.", "structure": {"cell": {"a": 4.309, "b": 5.837, "c": 6.609, "beta": 103.88}, "sites": [["V", "1a", 0, 0, 0], ["Fe", "1b", 0, 0.5, 0], ["Fe", "2m", 0.3076, 0, 0.6752], ["Fe", "2n", 0.3081, 0.5, 0.6703], ["Rh", "2j", 0.5, 0.2533, 0], ["Rh", "4o", 0.196, 0.2499, 0.3414]], "relaxed_in": "r²SCAN", "starting_structure": "a calculated one from the Alexandria database"}, "values": {"sites": {"V": {"Vzz_1e21_V_per_m2": -2.47, "asymmetry": 0.16, "Vzz_axis": "towards a neighbouring Fe", "isotope": "51V", "quadrupole_coupling_size_MHz": 3.11, "highest_NQR_line_MHz": 0.664}, "Fe1": {"Vzz_1e21_V_per_m2": -1.16, "asymmetry": 0.83}, "Fe2": {"Vzz_1e21_V_per_m2": -0.79, "asymmetry": 0.0}, "Fe3": {"Vzz_1e21_V_per_m2": -1.04, "asymmetry": 0.53}, "Rh1": {"Vzz_1e21_V_per_m2": 4.53, "asymmetry": 0.86}, "Rh2": {"Vzz_1e21_V_per_m2": 2.91, "asymmetry": 0.39}}}, "ground_state": {"method": "r²SCAN", "program": "dft", "energy_above_hull_meV_per_atom": 46, "magnetic_order": "ferrimagnetic"}, "notes_on_the_results": {"notes": ["By Löwdin's projections, V's d orbitals hold 3.75 electrons, and dxy + dx²−y² − (dxz + dyz)/2 − dz² is −0.13, with z along the axis of Vzz. These counts move charge from anions to cations, so they compare only between sites with like neighbours, and to about 0.03 electron. A positive imbalance makes Vzz more positive, but uneven p orbitals, which aren't counted, often outweigh it.", "At Fe1, Fe2, Fe3, Rh1 and Rh2, a coarser mesh of k-points may change the gradient by up to a quarter, or by 0.04 × 10²¹ V/m² where it is small.", "Where the asymmetry is near 1, Vzz's sign and axis say little.", "The remaining notes are on the crystal's structure and ground state.", "The ground state leaves out spin–orbit coupling, which is strong on Rh, and can change or remove the moments, and with them the order and any gap."]}, "run_times": {"this_property": ["r²SCAN single point with electric field gradients, 2 runs (12 atoms, spin-polarised): 2.2 min (1,170 k-points) and 2.3 min (540 k-points) on 16 vCPUs.", "r²SCAN single point (12 atoms, 540 k-points, spin-polarised): 81 s on 16 vCPUs (AMD EPYC).", "Together these used 93 vCPU-minutes."]}}